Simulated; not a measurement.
{"formula": "MgV2O5", "space_group": "Cmcm", "property": "barrier to an ion's migration", "of": {"ion": "Mg", "charge": 2, "mechanism": "vacancy", "path": "the easiest"}, "method": {"name": "r²SCAN+U (U = 1 eV on V) in a supercell, on paths from nudged elastic bands in the learned potential PET-OMat", "program": "The DFT code, with UPET 0.3.1 and ASE 3.30 for the paths", "known_error": "For doubly charged ions in magnets we have compared only two barriers with measurements, and r²SCAN+U was within the measured range for Co in CoO, and 0.4 eV above it for Ni in NiO, where half of that came from a saddle that ended in a higher electronic state."}, "notes": ["The barrier is the least energy, above the lowest form of one isolated vacancy, at which the hops that were found join into an endless path. The energy to make the vacancy, its binding to other defects, and zero-point motion are left out.", "The supercell has 96 atoms and repeats every 10.5 Å, with the crystal's lattice held. The vacancy is made by removing Mg²⁺, against a uniform background charge, so no polaron goes with it.", "The potential's own figures and the size corrections come from structures that the learned potential PET-OMat relaxed and DFT didn't. The potential was trained on PBE, and has no notion of charge.", "Each energy has its own size correction, for the strain between the defect and its periodic copies, which the potential finds in a cell of 288 atoms. By a sum over point charges, the charge's interaction with its copies makes the barrier too high by about 0.6 eV divided by the static permittivity, which wasn't calculated.", "The search follows a limited number of forms and hops, and can miss a lower path.", "Fixed settings of the search for hops, unless a run says otherwise: BFGS relaxes the defect's forms to 0.015 eV/Å or for 150 steps, whichever comes first. Each hop is first relaxed halfway along, in up to 5 of the roomiest ways past the atoms in between. Only hops that may bear on a barrier, and a few more, get a band, by one of those ways. Another way gets one only if its middle lies below that band's top, so a lower way can be missed. A band starts with 5 to 9 images between its ends, and has springs of 1 eV/Å² and the improved tangent. FIRE moves it to 0.3 eV/Å or for 25 steps, and then, with its top image climbing and looser limits for the others, to 0.04 eV/Å or for 80 steps. A band that passes a resting place is split there. A top image that hasn't settled is then moved on its own, by BFGS. A hop is given up if its ends relax to other places, if over 0.12 eV/Å is left on its top image, or if an atom jumps over 2.2 Å between images. In a larger cell BFGS relaxes each form and saddle to 0.01 eV/Å or for 110 steps, with a saddle kept from moving along its band. Any band still running 120 minutes into the search is stopped, and so is any relaxation at 180 minutes.", "Fixed settings of DFT's correction of a hop: it takes up to 10 quasi-Newton steps, which start from the potential's force constants and move no atom over 0.2 Å. They end once the next is predicted to change the energy by under 0.02 eV, or 0.06 after the last that is allowed, and that change is added. A saddle whose first forces reach 0.15 eV/Å (rms) is also tested by a step off it, if any step is left.", "The remaining notes are on the crystal's structure and ground state.", "r²SCAN+U can choose the wrong magnetic order, or give one to a crystal that really has none.", "A U can give moments to a compound with one d electron that really has none, as it does the metal SrVO₃, and VO₂, whose ions really pair."], "caution": "Some of these results are doubtful; see the notes after them.", "structure": {"cell": {"a": 3.673, "b": 9.99, "c": 11.019}, "sites": [["Mg", "4c", 0, 0.1114, 0.25], ["V", "8f", 0, 0.1998, 0.5971], ["O", "4c", 0, 0.6982, 0.25], ["O", "8f", 0, 0.0408, 0.6273], ["O", "8f", 0, 0.2363, 0.078]], "relaxed_in": "r²SCAN+U (U = 1 eV on V)", "starting_structure": "a calculated one from the Materials Project"}, "values": {"barrier_eV": 0.93, "path_crosses_the_crystal": "along a", "hops_calculated_in_DFT": [{"between": "two Mg sites", "length_Å": 3.67, "direction": "along a", "saddle_above_the_lowest_form_eV": 0.93}], "neighbours_of_the_moving_ion": {"at_the_limiting_saddle": "3 O at 1.92 to 2.03 Å", "nearest_other_atom_there": "O at 2.30 Å", "nearest_O_there_had_they_not_moved": "1.67 to 2.25 Å", "nearest_O_when_it_is_on_its_lattice_site": "6 at 2.03 to 2.27 Å"}, "size_correction_in_the_barrier_eV": -0.1, "by_the_learned_potential_alone": {"barrier_eV": 0.74, "energies_along_the_limiting_hop_without_size_correction_eV": [0.01, 0.2, 0.72, 0.54, 0.38, 0.66, 0.84, 0.24, 0.01], "limiting_hop_bows_by_Å": 0.9}}, "ground_state": {"method": "r²SCAN+U", "program": "dft", "energy_above_hull_meV_per_atom": 20, "magnetic_order": "antiferromagnetic"}, "notes_on_the_results": {"notes": ["In the potential, and before any correction for the cell's size, the limiting hop has a resting place on the way, 0.46 eV below the saddle.", "The supercell's net moment is 0.0 μB with the vacancy at rest, and 0.0 at the saddle. Each was started from one pattern of spins, and other states of the spins or orbitals, which weren't searched, could shift the barrier.", "On the potential's vacancy and saddle, r²SCAN+U found forces of 0.34 eV/Å (rms). Relaxing them in r²SCAN+U moved atoms by up to 0.20 Å. That took 1 step for the vacancy and 1 step for the saddle.", "Of 3 candidate hops, the potential has a finished band for each. With no correction for the cell's size, it has the limiting hop's top at 0.84 eV. The lowest hops that this calculation left to the potential are one of 5.94 Å along ⟨012⟩, with its top at 2.82 eV; one of 5.32 Å along ⟨110⟩, at 3.62 eV.", "By the potential alone, on structures that it relaxed and with its size corrections, joining hops into one network in the ac plane takes 2.1 eV more than its own easiest path. The network's highest saddle has no such correction, and can be 0.2 eV off. The search tries no hop longer than 6.3 Å, and that network's highest hop is nearly that long, so it may have missed a lower path.", "Joining hops into one network in all three directions takes 3.62 eV without a size correction, by a calculation that rests partly on structures which only the potential relaxed.", "To the potential this lattice is squeezed, with a mean pressure of 5.3 GPa, which can shift its own values. PET-OMat learned the oxides and fluorides of V with a Hubbard U. PET-OMat takes no spins as input, and learned mostly from parallel ones.", "In the supercell the potential has 0.84 eV for the saddle that limits its own easiest path, and on the same structures, with no atom moved, a second potential, MACE-MPA-0, has 0.74 eV."]}, "run_times": {"this_property": ["The learned potential PET-OMat, relaxations and nudged elastic bands for a vacancy's hops, then single points of the smaller cell in MACE-MPA-0 (95 atoms, at least 3 paths, minima and saddles relaxed again with 287 atoms): 21 min on 16 vCPUs (AMD EPYC).", "The learned potential PET-OMat, finite-difference Hessian to precondition DFT's steps, 2 runs (95 atoms): 54 to 55 s each on 4 vCPUs (Intel Xeon).", "r²SCAN+U single point, 5 runs (95 atoms, 1 k-point, spin-polarised, charged cell): 21 to 23 s each on 16 vCPUs (AMD EPYC), summing to 1.8 min.", "Together these used 6.2 vCPU-hours."]}}